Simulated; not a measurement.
{"material": "amorphous SiO₂/largely crystalline HfO₂ with an oxide layer of 50% B and 50% Zr", "family": "dipole layers between amorphous silica and largely crystalline hafnia", "design": {"dopant": "B", "codopant": "Zr", "share": 50}, "added_cations_1e14_per_cm2": {"B": 3.63, "Zr": 3.63}, "method": "Learned potentials made this structure. NEP89 quenched the two films, and PET-MAD relaxed them, and then, with every mass set to 25 u, melted the middle of the stack at 5000 K, held it at 3200 K for 4.5 ps, cooled it to 1400 K in 9 ps and then to 100 K, and relaxed it. r²SCAN at 500 eV (PAW, Γ point, dipole correction) then relaxed it for up to 12 steps, towards 0.12 eV/Å. Atoms tagged 0 stayed where the potentials put them, and those tagged 2 moved as one body. The undoped stacks' and crystalline oxides' values were calculated beforehand in the DFT code, with the same PAW files. A threshold shift is the vacuum step of a blank, which is the same stack with a layer of HfO₂, less this stack's.", "check_against_measurements": "This method missed its check: for six elements, differences between mean shifts were 0.32 V off, where 0.25 was allowed and predicting no change gives 0.44. That supports a large change's direction, and not its size. The other quantities are unchecked. No measured shift was compared for B. No measured shift was compared for Zr.", "limits": "There is no silicon channel, gate metal or fixed charge, and the layer was put at the interface by hand. The potentials have no explicit long-range electrostatics. PET-MAD's energies favour large dipoles more than r²SCAN's do, so it probably exaggerates differences between layers. The slab's free faces can set its gap. The melt's height is fixed by an assumed volume for each oxide, which the added thickness mostly repeats.", "note": "This is one small glass. Its step scatters from glass to glass by 0.6 to 1.2 V, depending on the layer, so only the mean of many is a prediction. A state's shares are as the DFT code divides it among the atoms, and another division would give other shares.", "zero_of_the_shifts": "The blank only adds HfO₂ to HfO₂, which should shift nothing, yet its vacuum step lies 0.26 ± 0.05 V from that of the stack with no layer, for an unknown cause. So the zero of these shifts is unsure by about that much, and those from the blank were mostly more negative than the measured ones. This layer's mean shift is negative from the blank and positive from the stack with no layer, so the calculation doesn't show which way it moves a threshold.", "threshold_shift_of_all_cells_V": {"mean": -0.126, "standard_error": 0.064, "cells": 127, "mean_from_the_stack_with_no_layer": 0.138}, "r2SCAN": {"vacuum_step_hafnia_less_silica_eV": -1.548, "slab_gap_eV": 4.382, "highest_filled_state_shares": {"O": 0.95, "Si": 0.0, "Hf": 0.02, "B": 0.01, "Zr": 0.02}, "lowest_empty_state_shares": {"O": 0.4, "Si": 0.0, "Hf": 0.59, "B": 0.0, "Zr": 0.01}, "threshold_shift_V": 0.253, "largest_force_left_eV_per_angstrom": 0.084, "dopants": {"B": {"effective_coordination_number": 2.95, "oxygen_bond_angstrom": 1.369, "share_of_its_oxygens_on_Si": 0.33, "share_of_its_oxygens_on_Hf": 0.5}, "Zr": {"effective_coordination_number": 4.94, "oxygen_bond_angstrom": 2.05, "share_of_its_oxygens_on_Si": 0.21, "share_of_its_oxygens_on_Hf": 0.63}}, "Si_O_Si_bridges": 44, "oxygens_on_one_Si": 8, "O_O_bonds": 0}, "structure_from_the_learned_potentials": {"cell_angstrom": [10.5, 10.5, 29.0], "elements": "O O Si O O O O Si O O O Si O O O Si O Si Si O O O O O O O Si O Si Si O O O Si O O Si O Si O Si O O O O Si O O Si O Si O O O O Si O O Si O O Si Si O O Si Si O Si Si O O O O Hf O O O O O O O O O Hf Hf O Hf Hf O O Hf O Hf O O O Hf O Hf Hf O O O O O O Hf Hf O O O Hf Hf O O Hf O Hf O O Hf O O O Hf O O O O Hf Hf O Hf O O O Hf O O O O Hf Hf O B O O O O O O O O B O O Zr O Zr O O B Zr B Zr", "tags": "1000100110000110010010110010011010101111100110011111001110000100111100112212111222122212111221121121212122212211121212112222122111122211211121211111111111111111111111", "positions_angstrom": [[6.471, 9.233, 9.903], [10.329, 9.98, 5.503], [3.38, 1.358, 6.206], [6.757, 5.049, 8.4], [0.673, 9.35, 10.072], [6.169, 8.656, 5.703], [4.841, 9.188, 7.885], [3.194, 9.996, 13.337], [3.991, 8.62, 13.6], [3.032, 5.545, 5.278], [8.821, 7.913, 5.579], [7.364, 7.682, 6.246], [7.902, 3.769, 6.431], [8.368, 7.683, 10.419], [3.248, 2.43, 10.539], [0.332, 0.782, 6.322], [10.494, 8.426, 7.611], [4.129, 2.094, 9.234], [10.331, 9.633, 8.701], [9.469, 2.91, 8.427], [9.875, 3.196, 11.206], [4.723, 3.605, 9.027], [5.558, 6.88, 11.976], [4.948, 0.742, 9.656], [10.488, 4.592, 6.723], [1.016, 7.548, 5.312], [10.482, 3.204, 9.643], [3.54, 8.05, 5.94], [9.413, 3.357, 6.867], [4.33, 7.142, 10.912], [8.859, 0.85, 14.8], [0.295, 0.471, 7.925], [0.832, 1.847, 9.983], [10.304, 8.426, 5.981], [3.273, 0.404, 14.695], [1.853, 0.997, 5.886], [0.479, 9.47, 11.7], [3.444, 5.65, 13.563], [3.167, 2.035, 12.086], [6.317, 4.865, 13.596], [0.302, 1.842, 11.546], [9.912, 2.078, 5.999], [6.963, 6.157, 5.943], [6.418, 4.65, 10.964], [0.844, 4.527, 9.202], [3.625, 4.202, 6.044], [1.872, 6.428, 7.443], [1.763, 9.561, 12.665], [7.763, 8.595, 9.242], [4.691, 6.162, 9.654], [5.638, 4.84, 9.542], [10.167, 0.401, 11.917], [3.558, 1.579, 7.813], [3.666, 2.724, 5.355], [3.956, 3.12, 12.994], [5.004, 9.638, 9.435], [3.791, 0.557, 12.24], [4.324, 0.111, 5.739], [2.386, 6.914, 5.96], [5.187, 4.408, 6.412], [7.48, 7.823, 7.846], [8.599, 7.755, 12.041], [4.714, 9.126, 6.284], [2.556, 3.998, 7.268], [10.172, 8.159, 12.205], [6.631, 5.653, 12.238], [3.598, 4.106, 14.218], [1.578, 2.149, 12.514], [6.7, 4.818, 6.789], [1.29, 4.928, 7.679], [8.141, 6.237, 12.443], [8.767, 9.832, 8.995], [6.332, 5.717, 23.658], [1.082, 8.471, 21.897], [2.762, 3.104, 18.465], [1.074, 5.743, 21.706], [9.872, 6.998, 19.559], [5.823, 7.125, 15.927], [4.849, 7.337, 18.496], [4.586, 8.473, 21.885], [4.585, 0.498, 21.7], [6.333, 0.467, 23.653], [9.2, 8.502, 16.113], [2.83, 5.718, 23.652], [9.835, 9.591, 22.195], [8.081, 1.754, 23.29], [2.801, 4.516, 20.051], [8.081, 7.003, 23.287], [1.035, 0.549, 19.546], [2.656, 6.202, 16.131], [1.123, 4.423, 18.088], [4.582, 1.756, 23.284], [4.581, 3.222, 21.895], [4.641, 0.673, 19.547], [6.312, 5.006, 20.08], [9.832, 8.156, 23.722], [2.705, 7.005, 19.658], [7.957, 0.48, 19.59], [6.33, 8.158, 23.709], [4.473, 5.721, 19.575], [4.582, 7.008, 23.279], [1.064, 7.098, 17.612], [6.33, 2.908, 23.719], [2.866, 1.821, 19.971], [1.078, 3.219, 21.894], [9.829, 5.714, 23.658], [8.088, 8.468, 21.897], [1.041, 5.868, 19.533], [9.827, 4.338, 22.187], [9.829, 2.906, 23.715], [7.986, 9.732, 18.046], [9.894, 4.496, 20.031], [8.173, 5.641, 19.541], [2.829, 4.339, 22.187], [9.786, 9.767, 20.009], [2.836, 8.157, 23.708], [2.902, 8.501, 18.285], [9.836, 0.465, 23.666], [0.546, 4.426, 14.306], [1.257, 5.364, 12.697], [2.83, 2.907, 23.714], [2.835, 9.59, 22.183], [8.088, 0.492, 21.709], [4.583, 5.743, 21.702], [1.058, 9.552, 18.16], [1.08, 1.754, 23.286], [2.837, 0.466, 23.651], [5.986, 1.843, 16.07], [7.032, 4.375, 15.87], [6.278, 9.924, 20.156], [6.255, 3.252, 17.4], [6.332, 4.339, 22.189], [8.079, 3.214, 21.895], [1.079, 7.005, 23.286], [9.621, 1.722, 19.515], [1.157, 1.902, 18.045], [8.079, 5.742, 21.705], [9.954, 3.172, 18.201], [4.577, 4.239, 18.142], [2.914, 9.807, 19.929], [1.078, 0.496, 21.705], [2.88, 6.662, 11.495], [6.339, 9.591, 22.184], [6.314, 8.312, 17.471], [7.864, 8.781, 13.052], [9.306, 2.087, 15.158], [9.759, 2.965, 14.195], [4.082, 8.663, 10.381], [2.231, 3.649, 14.928], [3.994, 1.667, 17.704], [4.79, 4.303, 15.284], [6.305, 9.664, 15.793], [9.369, 2.464, 16.468], [4.797, 9.81, 18.035], [1.347, 6.319, 16.475], [0.337, 5.739, 15.744], [8.052, 4.054, 18.26], [8.112, 9.56, 14.891], [6.433, 1.793, 19.019], [9.698, 8.488, 18.118], [3.422, 8.746, 16.326], [7.732, 7.13, 18.278], [2.476, 5.91, 12.538], [4.634, 0.401, 16.17], [6.139, 4.548, 14.912], [4.063, 7.301, 15.13]]}, "structure_after_r2SCAN": {"cell_angstrom": [10.5, 10.5, 29.0], "elements": "O O Si O O O O Si O O O Si O O O Si O Si Si O O O O O O O Si O Si Si O O O Si O O Si O Si O Si O O O O Si O O Si O Si O O O O Si O O Si O O Si Si O O Si Si O Si Si O O O O Hf O O O O O O O O O Hf Hf O Hf Hf O O Hf O Hf O O O Hf O Hf Hf O O O O O O Hf Hf O O O Hf Hf O O Hf O Hf O O Hf O O O Hf O O O O Hf Hf O Hf O O O Hf O O O O Hf Hf O B O O O O O O O O B O O Zr O Zr O O B Zr B Zr", "tags": "1000100110000110010010110010011010101111100110011111001110000100111100112212111222122212111221121121212122212211121212112222122111122211211121211111111111111111111111", "positions_angstrom": [[6.45, 9.287, 9.886], [10.329, 9.98, 5.503], [3.38, 1.358, 6.206], [6.757, 5.049, 8.4], [0.619, 9.326, 10.092], [6.169, 8.656, 5.703], [4.841, 9.188, 7.885], [2.966, 9.985, 13.259], [3.764, 8.614, 13.512], [3.032, 5.545, 5.278], [8.821, 7.913, 5.579], [7.364, 7.682, 6.246], [7.902, 3.769, 6.431], [8.202, 7.593, 10.408], [3.128, 2.442, 10.473], [0.332, 0.782, 6.322], [10.494, 8.426, 7.611], [4.099, 2.11, 9.232], [10.331, 9.633, 8.701], [9.469, 2.91, 8.427], [9.782, 3.232, 11.181], [4.723, 3.605, 9.027], [5.39, 6.868, 11.956], [4.908, 0.763, 9.678], [10.488, 4.592, 6.723], [1.016, 7.548, 5.312], [10.457, 3.226, 9.645], [3.54, 8.05, 5.94], [9.413, 3.357, 6.867], [4.219, 7.139, 10.833], [8.518, 0.805, 14.65], [0.295, 0.471, 7.925], [0.716, 1.82, 9.996], [10.304, 8.426, 5.981], [2.993, 0.415, 14.589], [1.853, 0.997, 5.886], [0.267, 9.461, 11.685], [3.181, 5.634, 13.411], [2.984, 2.004, 12.005], [6.054, 4.866, 13.595], [0.114, 1.819, 11.529], [9.912, 2.078, 5.999], [6.963, 6.157, 5.943], [6.32, 4.653, 10.972], [0.856, 4.515, 9.204], [3.625, 4.202, 6.044], [1.872, 6.428, 7.443], [1.519, 9.544, 12.673], [7.72, 8.592, 9.242], [4.662, 6.179, 9.585], [5.612, 4.857, 9.521], [9.942, 0.387, 11.856], [3.558, 1.579, 7.813], [3.666, 2.724, 5.355], [3.747, 3.088, 12.933], [4.973, 9.661, 9.431], [3.578, 0.512, 12.143], [4.324, 0.111, 5.739], [2.386, 6.914, 5.96], [5.187, 4.408, 6.412], [7.48, 7.823, 7.846], [8.389, 7.72, 12.026], [4.714, 9.126, 6.284], [2.556, 3.998, 7.268], [9.945, 8.165, 12.201], [6.445, 5.644, 12.259], [3.274, 4.101, 14.089], [1.41, 2.09, 12.47], [6.7, 4.818, 6.789], [1.29, 4.928, 7.679], [7.966, 6.207, 12.497], [8.768, 9.796, 9.029], [5.872, 5.582, 23.517], [0.622, 8.336, 21.756], [2.321, 2.986, 18.346], [0.613, 5.608, 21.565], [9.425, 6.856, 19.438], [5.412, 7.04, 15.849], [4.406, 7.253, 18.397], [4.126, 8.338, 21.745], [4.124, 0.363, 21.56], [5.872, 0.332, 23.512], [8.808, 8.422, 16.004], [2.369, 5.583, 23.511], [9.374, 9.456, 22.054], [7.62, 1.619, 23.149], [2.34, 4.397, 19.919], [7.621, 6.868, 23.147], [0.58, 0.421, 19.4], [2.24, 6.201, 15.994], [0.689, 4.312, 17.918], [4.122, 1.621, 23.143], [4.12, 3.086, 21.754], [4.201, 0.556, 19.431], [5.853, 4.869, 19.929], [9.372, 8.021, 23.581], [2.238, 6.883, 19.489], [7.506, 0.362, 19.465], [5.87, 8.023, 23.568], [4.014, 5.619, 19.438], [4.121, 6.873, 23.138], [0.577, 6.976, 17.45], [5.869, 2.773, 23.578], [2.416, 1.696, 19.845], [0.618, 3.084, 21.754], [9.369, 5.579, 23.517], [7.628, 8.333, 21.756], [0.588, 5.732, 19.383], [9.367, 4.203, 22.047], [9.368, 2.771, 23.574], [7.551, 9.619, 17.925], [9.461, 4.356, 19.888], [7.724, 5.494, 19.407], [2.368, 4.204, 22.047], [9.338, 9.627, 19.88], [2.375, 8.022, 23.568], [2.468, 8.387, 18.133], [9.375, 0.33, 23.526], [0.185, 4.427, 14.02], [1.032, 5.373, 12.466], [2.369, 2.772, 23.574], [2.375, 9.455, 22.043], [7.627, 0.357, 21.569], [4.123, 5.608, 21.561], [0.615, 9.436, 18.029], [0.62, 1.619, 23.146], [2.376, 0.331, 23.51], [5.665, 1.768, 15.993], [6.633, 4.343, 15.887], [5.83, 9.778, 20.016], [5.797, 3.162, 17.336], [5.872, 4.204, 22.048], [7.618, 3.079, 21.754], [0.618, 6.87, 23.145], [9.179, 1.569, 19.316], [0.737, 1.776, 17.91], [7.619, 5.607, 21.565], [9.535, 3.054, 18.027], [4.092, 4.172, 18.003], [2.474, 9.673, 19.781], [0.617, 0.361, 21.565], [2.735, 6.654, 11.329], [5.878, 9.456, 22.043], [5.893, 8.219, 17.386], [7.58, 8.748, 12.966], [9.004, 2.043, 14.943], [9.5, 2.857, 13.945], [4.033, 8.675, 10.34], [1.854, 3.696, 14.717], [3.619, 1.605, 17.591], [4.421, 4.296, 15.199], [5.939, 9.577, 15.709], [9.051, 2.481, 16.233], [4.381, 9.721, 17.915], [0.915, 6.271, 16.285], [-0.046, 5.706, 15.476], [7.624, 3.882, 18.175], [7.75, 9.528, 14.808], [5.982, 1.681, 18.95], [9.258, 8.352, 18.008], [3.027, 8.715, 16.19], [7.293, 7.009, 18.177], [2.263, 5.901, 12.346], [4.302, 0.332, 16.083], [5.788, 4.537, 14.893], [3.686, 7.26, 15.009]]}, "run_times": ["melt and quench of 2 cells with the learned potential PET-MAD, 64 runs (166 atoms): 2,030 to 6,661 s each on 4 vCPUs (AMD EPYC, Intel Xeon).", "r²SCAN relaxation, 127 runs (166 atoms): 93 to 760 s each on 16 vCPUs (AMD EPYC, Intel Xeon).", "HSE06 single point, 4 runs (166 atoms): 392 to 608 s each on 16 vCPUs (AMD EPYC)."]}